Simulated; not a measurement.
{"formula": "CsRbNpF6", "space_group": "P-31c", "property": "magnetic ground state among collinear orders", "method": {"name": "r²SCAN", "program": "dft", "known_error": "On compounds of Ce, Yb and the actinides in our tests, it told rightly whether a magnet has a net moment or is an antiferromagnet in 29 of 41, and gave moments to 30 of 43 that have no magnetic order."}, "notes": ["The moments are spins alone, and a site's is that within a sphere whose radius is about 0.4 of its atom's shortest bond.", "The values with spin–orbit coupling rest on a further run, with no atom moved and the spins started along c. All the others leave it out. A small change in an actinide's spin doesn't show that the coupling matters little.", "A partly filled 5f shell has several states in r²SCAN, and a calculation can end in one that is up to 0.1 eV per atom above the lowest, with another gap and another ranking of the magnetic orders.", "The moments on neptunium are the spins alone, without the orbital moment, which opposes the spin and is usually as large or larger. The real moments on neptunium, and their order, may be quite different, or they may vanish.", "r²SCAN puts the filled 5f levels of neptunium too high and the empty ones too low, so the real gap may be much wider than r²SCAN's, as it was by 1.5 to 2 eV in our tests of three dioxides."], "caution": "Some of these results are doubtful; see the notes after them.", "structure": {"cell": {"a": 6.943, "c": 10.726}, "sites": [["Cs", "2b", 0, 0, 0], ["Rb", "2c", "1/3", "2/3", 0.25], ["Np", "2d", "2/3", "1/3", 0.25], ["F", "12i", 0.0675, 0.4063, 0.6404]], "relaxed_in": "r²SCAN", "starting_structure": "a calculated one from the Alexandria database"}, "values": {"magnetic_order": "antiferromagnetic", "kind_of_order_is_decided_in_this_method": true, "net_moment_μB_per_formula_unit": 0.0, "site_moments_μB": {"Np": [2.57, -2.57]}, "with_spin_orbit": {"sizes_of_spin_moments_μB": {"Np": 2.45}}, "without_it_on_the_same_k_points": {"sizes_of_spin_moments_μB": {"Np": 2.57}}, "list_of_orders_from_another_structure_or_filling": [{"order": "the ground state's order (spins opposed in 2/3 of the Np–Np pairs at 6.78 Å and 2/3 at 6.90 Å)", "energy_meV_per_magnetic_atom": -738}, {"order": "spins opposed in half of the Np–Np pairs at 6.78 Å and 2/3 at 6.90 Å", "energy_meV_per_magnetic_atom": -738}, {"order": "spins opposed in 1/3 of the Np–Np pairs at 6.78 Å and 2/3 at 6.90 Å", "energy_meV_per_magnetic_atom": -533}, {"order": "spins opposed in all of the Np–Np pairs at 6.78 Å and none at 6.90 Å", "energy_meV_per_magnetic_atom": -369}, {"order": "parallel spins", "energy_meV_per_magnetic_atom": 0}]}, "ground_state": {"method": "r²SCAN", "program": "dft", "energy_above_hull_meV_per_atom": 48}, "notes_on_the_results": {"notes": ["By their coarse meshes of k-points, the list's energies can be several meV off.", "Spins are opposed in 2/3 of the Np–Np pairs at 6.70 Å and in 2/3 at 6.94 Å. The spins form alternating (110) layers, 3.5 Å apart. With its spins parallel, the net moment is 3.00 μB per formula unit, which counts the spin outside the spheres too.", "This is the lowest state found from nine collinear starts. The list's distances and energies, per Np, are from rougher runs with fewer k-points, on the structure to which parallel spins first relaxed. With the full k-points, this state lies 13.7 meV per Np below parallel spins. The list leaves out further states, from +0.1 up. In the list, the states at −369 and 0 are metals.", "The starting structure's symmetry leaves electrons in a partly filled degenerate level, which this order's lower symmetry splits. Parallel spins weren't found with the same distortion, so the small difference between the two may hold more than a coupling of the spins.", "Spin–orbit coupling, which the search of orders leaves out, splits an f shell's levels by itself, so the real crystal may gain nothing by distorting.", "The list is from before parallel spins gained 732 meV per Np, so its differences hold much of that gain, and aren't couplings of the spins."]}}